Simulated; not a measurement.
{"formula": "SrAgSbSe3", "space_group": "P2_1/m", "property": "spin–orbit splittings at the band edges", "method": {"name": "r²SCAN with spin–orbit coupling", "program": "dft", "known_error": "In our tests on 11 semiconductors with no atom heavier than tellurium, r²SCAN's split-off energies were typically 5% under the measured ones (in Carrier and Wei, arXiv:cond-mat/0403409), while its gaps are usually too narrow, and its spin splittings have had only one test against measurement (Sakano et al., arXiv:1205.3005)."}, "notes": ["The bands, and so the gap, were made self-consistent with spin–orbit coupling, with no atom moved.", "The crystal has an inversion, which with time reversal keeps every level twofold, so no band's spins are split.", "Coordinates of k are in the reciprocal axes of the conventional cell.", "The remaining notes are on the crystal's structure and ground state.", "r²SCAN+rVV10 puts Cu's and Ag's filled d levels too high, so such a compound's gap is typically 0.6 to 1.1 eV too narrow, and can close."], "values": {"r²SCAN_gap_without_the_coupling_eV": 0.92, "r²SCAN_gap_with_the_coupling_eV": 0.84, "valence_top_at": "Γ", "conduction_bottom_at": "zone-boundary point k = (0.5, 0, −0.5)", "valence_spin_splitting_meV": 0, "valence_spin_splitting_coefficient_α_eV_Å": 0, "conduction_spin_splitting_meV": 0, "conduction_spin_splitting_coefficient_α_eV_Å": 0}, "structure": {"cell": {"a": 8.382, "b": 4.177, "c": 9.255, "beta": 104.38}, "sites": [["Ag", "2e", 0.0869, 0.25, 0.0869], ["Sr", "2e", 0.1999, 0.25, 0.7532], ["Sb", "2e", 0.6779, 0.25, 0.6513], ["Se", "2e", 0.0975, 0.25, 0.3834], ["Se", "2e", 0.5631, 0.25, 0.3448], ["Se", "2e", 0.7409, 0.25, 0.9867]], "relaxed_in": "r²SCAN+rVV10", "starting_structure": "a calculated one from the Alexandria database"}, "ground_state": {"method": "r²SCAN+rVV10", "program": "dft", "energy_above_hull_meV_per_atom": 56, "magnetic_order": "none"}, "notes_on_the_results": {"notes": ["Without the coupling, neither edge is a threefold level that lies clear of the other bands, so no split-off energy is given."]}, "run_times": {"this_property": ["r²SCAN single point, 2 runs (12 atoms): 13 s (36 k-points) and 32 s (140 k-points) on 4 vCPUs (AMD EPYC).", "r²SCAN single point with band energies (12 atoms, 36 k-points, bands at 86 k-points): 11 s on 16 vCPUs (AMD EPYC).", "r²SCAN single point with band energies (12 atoms, 36 k-points, bands at 30 k-points): 24 s on 4 vCPUs (AMD EPYC).", "r²SCAN+SOC single point with band energies (12 atoms, 36 k-points, with a search for the band edges over many further k-points): 20 s on 16 vCPUs (AMD EPYC).", "Together these used 13 vCPU-minutes."]}}